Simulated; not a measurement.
{"material": "amorphous Si₀.₆Ge₀.₄O₂ on monolayer MoSe₂", "family": "amorphous insulators on monolayer channels", "design": {"channel": "MoSe2", "host": "Si", "guest": "Ge", "share": 0.4, "nitrogen": 0}, "what": "one periodic stack of amorphous Si₀.₆Ge₀.₄O₂ and monolayer MoSe₂, with two interfaces", "formula": "Mo12Ge18H8O94Se24Si27", "method": "A stack is periodic, with one perfect trigonal prismatic sheet of 12 formula units between the two faces of a film of the insulator. The film was melted and quenched alone by the learned potential PET-MAD, with every mass set to 25 u, and four hydrogens on each face, which extra anions balance (two H₂O in an oxide). Restraints kept it within 21 Å, the anions apart, and each hydrogen on an anion near its face. That potential, with D3's dispersion, laid the sheet on the film and set the stack's height. Then r²SCAN+rVV10 relaxed its atoms for up to about eight steps at Γ, and r²SCAN at one other k-point lined up the sheet and the film's middle by the potentials at their atoms. The insulator's edges are medians over 6 cells of the glass alone, which PET-MAD quenched and r²SCAN relaxed. They are from PBE0 with 1/ε∞ of exact exchange, in one snapshot of PET-MAD's zero-point and 300 K vibrations. The sheet is cut from the 2H crystal, as r²SCAN+rVV10 relaxes that. Its edges are the free sheet's in HSE06, each moved as spin–orbit coupling moves r²SCAN's. The code is our DFT code, but for the crystal, the spin–orbit shifts and the glass's ε∞, which are VASP's.", "check_against_measurements": {"summary": "This method failed its check, against 20 barriers for holes by photoemission on MoS₂ and WS₂ of one or more layers. A change of insulator was 1.31 eV off (root mean square), where 0.5 was allowed and predicting no change gives 1.28. The values were 1.0 eV off, and the worst, one each of TiO₂ and ZnO, 2.5 eV. Three changes of channel on silica were 0.95 eV off, against 0.57. Six conduction edges by internal photoemission were from 0.4 eV too low to 1.4 eV too high. These figures are from before hydrogen was tethered to the anions in the melt. The channel's gap, which the barrier for electrons subtracts, is unchecked, as are the density, the permittivity and the bonds.", "properties": {}}, "caveats": ["The barriers rest on the dipoles of the film's faces, which the potential and the assumed amount of hydrogen set, and the standard errors leave that out. The potential feels no long-range field, and nothing keeps a film unpolarised. So a stack's barriers are for the film's middle, between faces whose own can differ by 2 eV. An insulator that is grown on a sheet may meet it quite differently, and its screening of the sheet's gap isn't included.", "A stack has a gap if r²SCAN gives it over 0.3 eV at its one k-point. The others are averaged in, and the mean is unsound if they are the majority.", "By our own rule, a cell is partly crystallised if its cations' strongest Bragg peak is over half a perfect crystal's. Glassy ones have 0.15 to 0.4 of it, and some lie between.", "The hybrid's gaps of these glasses can miss those of real films by about 2 eV either way. Silica's is 9.9 eV against a measured 8.9 (Afanas'ev and Stesmans, 2000).", "The quick quench leaves defects in some films, such as molecules of water, or silicon with under four anions."], "this_stack": {"electron_barrier_ev": 1.669, "hole_barrier_ev": 5.074, "r2scan_gap_at_one_k_point_ev": 1.14}, "mean_of_all_stacks": {"electron_barrier_ev": 1.932, "hole_barrier_ev": 4.81, "percent_with_a_gap": 68.75}, "partly_crystallised": false, "strongest_bragg_peak_of_the_cations": 0.192, "closest_pair_across_without_hydrogen": {"atoms": "Se–O", "angstrom": 2.99}, "hydrogens_on_no_anion": 0, "oxygens_with_two_or_more_hydrogens": 0, "silicons_with_under_four_anions": 0, "quench_ps": 14.1, "structure_from_learned_potential": {"lattice_angstrom": [[11.46, 0.0, 0.0], [-5.73, 9.924, 0.0], [0.0, 0.0, 28.769]], "sites_fractional": [["Mo", 0.1664, 0.6647, 0.0597], ["Se", 0.8337, 0.33, 0.0015], ["Se", 0.8321, 0.331, 0.1167], ["Mo", 0.3336, 0.9972, 0.0586], ["Se", 0.0007, 0.6627, 0.0011], ["Se", 0.9982, 0.6642, 0.1165], ["Mo", 0.1662, 0.1635, 0.0589], ["Se", 0.8328, 0.8305, 0.0005], ["Se", 0.8327, 0.8274, 0.1141], ["Mo", 0.3331, 0.4975, 0.0591], ["Se", 0.9989, 0.1637, 0.002], ["Se", 0.9987, 0.1622, 0.1167], ["Mo", 0.4993, 0.8298, 0.059], ["Se", 0.1656, 0.4981, 0.0028], ["Se", 0.1663, 0.4973, 0.1171], ["Mo", 0.5, 0.3308, 0.0584], ["Se", 0.1674, 0.9983, 0.001], ["Se", 0.1658, 0.9961, 0.116], ["Mo", 0.6653, 0.6623, 0.0576], ["Se", 0.3322, 0.3307, 0.0013], ["Se", 0.3334, 0.3301, 0.1163], ["Mo", 0.832, 0.9959, 0.0587], ["Se", 0.4978, 0.6632, 0.0007], ["Se", 0.501, 0.6639, 0.1161], ["Mo", 0.6664, 0.164, 0.059], ["Se", 0.3327, 0.8291, 0.0018], ["Se", 0.334, 0.8319, 0.1168], ["Mo", 0.8331, 0.4971, 0.0587], ["Se", 0.5008, 0.1643, 0.0014], ["Se", 0.4996, 0.1649, 0.1158], ["Mo", 0.0004, 0.8297, 0.0578], ["Se", 0.6665, 0.4958, 0.0006], ["Se", 0.6663, 0.4975, 0.1158], ["Mo", 0.9991, 0.3303, 0.0596], ["Se", 0.6655, 0.9967, 0.0014], ["Se", 0.6658, 0.9965, 0.1164], ["O", 0.3609, 0.6544, 0.47], ["Si", 0.6374, 0.7661, 0.7912], ["O", 0.18, 0.4955, 0.5278], ["O", 0.6028, 0.089, 0.4056], ["Ge", 0.2864, 0.0471, 0.4789], ["O", 0.3429, 0.6058, 0.2982], ["Si", 0.8497, 0.1394, 0.2924], ["O", 0.2681, 0.6174, 0.8953], ["O", 0.2315, 0.7484, 0.3202], ["O", 0.5219, 0.7981, 0.7734], ["O", 0.7516, 0.3755, 0.7047], ["O", 0.8174, 0.3746, 0.4102], ["O", 0.577, 0.6538, 0.8329], ["Si", 0.8308, 0.6003, 0.2932], ["Si", 0.5298, 0.6603, 0.5721], ["Si", 0.5729, 0.2721, 0.8054], ["O", 0.2128, 0.2187, 0.5981], ["O", 0.2572, 0.1248, 0.524], ["Ge", 0.3807, 0.741, 0.7383], ["O", 0.9408, 0.3386, 0.5608], ["O", 0.5663, 0.271, 0.3613], ["O", 0.3544, 0.1937, 0.4387], ["Si", 0.8893, 0.0338, 0.7905], ["O", 0.0325, 0.9616, 0.5661], ["O", 0.814, 0.587, 0.3499], ["O", 0.8387, 0.7029, 0.5877], ["O", 0.3627, 0.9409, 0.8216], ["O", 0.9384, 0.5552, 0.2732], ["O", 0.631, 0.4672, 0.4272], ["Si", 0.9742, 0.1334, 0.4766], ["Si", 0.8087, 0.6959, 0.7262], ["Ge", 0.6976, 0.2226, 0.356], ["Si", 0.3743, 0.0555, 0.8582], ["Si", 0.2759, 0.3641, 0.7394], ["Ge", 0.167, 0.2759, 0.6484], ["O", 0.8068, 0.1519, 0.3456], ["O", 0.9133, 0.6596, 0.4398], ["O", 0.7014, 0.2329, 0.4846], ["O", 0.3417, 0.4221, 0.8628], ["Ge", 0.4633, 0.4867, 0.8188], ["O", 0.8188, 0.8843, 0.2108], ["Si", 0.8501, 0.323, 0.4617], ["O", 0.3127, 0.353, 0.6867], ["O", 0.25, 0.2443, 0.7753], ["O", 0.1191, 0.1246, 0.6873], ["O", 0.0809, 0.141, 0.4347], ["O", 0.0277, 0.0318, 0.8032], ["O", 0.2152, 0.9994, 0.7582], ["Si", 0.1158, 0.4838, 0.7712], ["O", 0.4259, 0.0351, 0.491], ["O", 0.8364, 0.5929, 0.7564], ["O", 0.163, 0.9285, 0.2924], ["O", 0.1576, 0.693, 0.4431], ["Si", 0.0338, 0.4796, 0.5361], ["O", 0.5264, 0.8429, 0.3478], ["O", 0.3596, 0.3535, 0.3822], ["O", 0.2327, 0.6409, 0.7701], ["Si", 0.3064, 0.6086, 0.6404], ["O", 0.395, 0.4971, 0.7657], ["Si", 0.0732, 0.7667, 0.4302], ["O", 0.8894, 0.7643, 0.2829], ["Si", 0.3008, 0.7046, 0.4302], ["O", 0.0501, 0.6133, 0.5605], ["O", 0.4248, 0.6858, 0.6013], ["O", 0.7789, 0.0611, 0.5692], ["Si", 0.137, 0.1199, 0.556], ["Si", 0.2289, 0.6089, 0.3321], ["Ge", 0.2106, 0.456, 0.8724], ["O", 0.9505, 0.4609, 0.4873], ["Ge", 0.2472, 0.2714, 0.43], ["O", 0.1065, 0.3381, 0.9138], ["O", 0.6382, 0.7441, 0.2853], ["O", 0.0772, 0.4857, 0.3269], ["O", 0.5626, 0.0789, 0.3196], ["Ge", 0.9616, 0.987, 0.6956], ["O", 0.7578, 0.6348, 0.6749], ["O", 0.6885, 0.5155, 0.2665], ["O", 0.9448, 0.8415, 0.7243], ["O", 0.8461, 0.9869, 0.4893], ["O", 0.9502, 0.5152, 0.6495], ["Si", 0.7249, 0.9498, 0.5283], ["O", 0.442, 0.5513, 0.5319], ["O", 0.2612, 0.0961, 0.8433], ["O", 0.1387, 0.9077, 0.4599], ["O", 0.0624, 0.1818, 0.5237], ["O", 0.7326, 0.3471, 0.7951], ["Ge", 0.8725, 0.2102, 0.6017], ["O", 0.4091, 0.8616, 0.4228], ["O", 0.8877, 0.1573, 0.8168], ["Ge", 0.4952, 0.3291, 0.3992], ["O", 0.5844, 0.585, 0.6051], ["O", 0.2088, 0.4498, 0.6309], ["O", 0.7301, 0.0772, 0.2523], ["Ge", 0.0691, 0.6579, 0.6197], ["O", 0.6071, 0.9512, 0.4965], ["O", 0.9851, 0.2024, 0.6391], ["O", 0.7088, 0.4437, 0.6179], ["O", 0.4935, 0.1656, 0.7631], ["O", 0.1452, 0.3867, 0.7383], ["O", 0.0675, 0.8084, 0.6278], ["Si", 0.7205, 0.5907, 0.6215], ["O", 0.9209, 0.2318, 0.4563], ["O", 0.3778, 0.8894, 0.7237], ["Si", 0.959, 0.8477, 0.6063], ["O", 0.3527, 0.9998, 0.911], ["Ge", 0.8097, 0.859, 0.2706], ["Si", 0.1989, 0.8656, 0.3362], ["O", 0.5056, 0.1132, 0.2243], ["O", 0.5391, 0.392, 0.8105], ["Si", 0.8238, 0.446, 0.7532], ["Ge", 0.4954, 0.7595, 0.2946], ["O", 0.9467, 0.2938, 0.2718], ["Si", 0.7931, 0.3944, 0.6503], ["O", 0.7915, 0.3572, 0.318], ["O", 0.0816, 0.8036, 0.3754], ["Ge", 0.3649, 0.995, 0.7634], ["Ge", 0.563, 0.0324, 0.2604], ["O", 0.4708, 0.8577, 0.2528], ["Si", 0.9412, 0.4225, 0.2957], ["O", 0.6868, 0.7081, 0.7492], ["O", 0.3848, 0.6515, 0.6905], ["Ge", 0.7973, 0.5257, 0.4058], ["O", 0.2235, 0.69, 0.6397], ["Ge", 0.4728, 0.9518, 0.3696], ["O", 0.8938, 0.91, 0.6416], ["Si", 0.314, 0.5225, 0.5015], ["O", 0.972, 0.4645, 0.7579], ["O", 0.525, 0.1862, 0.854], ["O", 0.8956, 0.0241, 0.2947], ["O", 0.3363, 0.9805, 0.3603], ["O", 0.7621, 0.9006, 0.8124], ["Ge", 0.5799, 0.0672, 0.4692], ["O", 0.2757, 0.3928, 0.4691], ["O", 0.7642, 0.2484, 0.632], ["Si", 0.1859, 0.0919, 0.7941], ["O", 0.1066, 0.4282, 0.8243], ["O", 0.275, 0.6103, 0.3851], ["O", 0.8718, 0.0338, 0.7341], ["O", 0.6534, 0.7987, 0.5495], ["H", 0.8015, 0.9565, 0.2034], ["H", 0.0689, 0.8769, 0.2829], ["H", 0.6296, 0.5527, 0.2687], ["H", 0.4141, 0.0884, 0.2323], ["H", 0.0558, 0.2504, 0.8995], ["H", 0.31, 0.6856, 0.8715], ["H", 0.2683, 0.9204, 0.9179], ["H", 0.9605, 0.249, 0.8139]]}, "structure_after_r2scan": {"lattice_angstrom": [[11.46, 0.0, 0.0], [-5.73, 9.924, 0.0], [0.0, 0.0, 28.769]], "sites_fractional": [["Mo", 0.0734, 0.6228, 0.064], ["Se", 0.7408, 0.2899, 0.006], ["Se", 0.7411, 0.2905, 0.1217], ["Mo", 0.2407, 0.9562, 0.0635], ["Se", 0.907, 0.6226, 0.006], ["Se", 0.9068, 0.6237, 0.1218], ["Mo", 0.0744, 0.123, 0.0635], ["Se", 0.7401, 0.7893, 0.0055], ["Se", 0.738, 0.787, 0.1204], ["Mo", 0.2396, 0.4561, 0.0637], ["Se", 0.9072, 0.1232, 0.006], ["Se", 0.9071, 0.1222, 0.1212], ["Mo", 0.4071, 0.7899, 0.0636], ["Se", 0.0728, 0.4563, 0.0061], ["Se", 0.0736, 0.4566, 0.1218], ["Mo", 0.4073, 0.2906, 0.0643], ["Se", 0.0743, 0.9564, 0.0056], ["Se", 0.0743, 0.956, 0.121], ["Mo", 0.573, 0.6219, 0.0632], ["Se", 0.2415, 0.2902, 0.006], ["Se", 0.2397, 0.2897, 0.1217], ["Mo", 0.7399, 0.9556, 0.0635], ["Se", 0.4066, 0.6227, 0.0059], ["Se", 0.4071, 0.6229, 0.1213], ["Mo", 0.5746, 0.1236, 0.064], ["Se", 0.2397, 0.7891, 0.0059], ["Se", 0.2406, 0.7898, 0.1215], ["Mo", 0.7404, 0.4565, 0.0639], ["Se", 0.4082, 0.1251, 0.0066], ["Se", 0.4067, 0.1225, 0.1214], ["Mo", 0.9069, 0.7895, 0.0634], ["Se", 0.5734, 0.4552, 0.0058], ["Se", 0.5742, 0.4572, 0.1217], ["Mo", 0.9072, 0.29, 0.064], ["Se", 0.5738, 0.957, 0.0058], ["Se", 0.5739, 0.956, 0.1215], ["O", 0.3914, 0.6596, 0.4634], ["Si", 0.6527, 0.7679, 0.7908], ["O", 0.2115, 0.524, 0.5255], ["O", 0.6293, 0.1049, 0.404], ["Ge", 0.3124, 0.0582, 0.4786], ["O", 0.3721, 0.6325, 0.2923], ["Si", 0.8751, 0.1569, 0.2923], ["O", 0.2585, 0.5889, 0.9035], ["O", 0.2593, 0.7723, 0.315], ["O", 0.5389, 0.8014, 0.7726], ["O", 0.7685, 0.3797, 0.703], ["O", 0.8428, 0.3862, 0.4097], ["O", 0.5925, 0.6556, 0.8323], ["Si", 0.8521, 0.6183, 0.2936], ["Si", 0.5528, 0.6721, 0.5712], ["Si", 0.5872, 0.2757, 0.8043], ["O", 0.2339, 0.2243, 0.5983], ["O", 0.281, 0.1323, 0.5242], ["Ge", 0.399, 0.7466, 0.7371], ["O", 0.9754, 0.3498, 0.5588], ["O", 0.5937, 0.2898, 0.3621], ["O", 0.3805, 0.2066, 0.4394], ["Si", 0.9064, 0.0353, 0.7901], ["O", 0.0547, 0.9681, 0.5654], ["O", 0.8374, 0.6033, 0.3507], ["O", 0.8602, 0.7115, 0.587], ["O", 0.3822, 0.9441, 0.8181], ["O", 0.9593, 0.5738, 0.2728], ["O", 0.6588, 0.4814, 0.4286], ["Si", 0.9988, 0.1425, 0.476], ["Si", 0.8257, 0.7006, 0.7257], ["Ge", 0.724, 0.2412, 0.3556], ["Si", 0.3916, 0.054, 0.8564], ["Si", 0.2912, 0.3671, 0.7398], ["Ge", 0.1884, 0.2825, 0.6485], ["O", 0.8331, 0.1709, 0.3456], ["O", 0.9428, 0.6702, 0.44], ["O", 0.7274, 0.2414, 0.4836], ["O", 0.3555, 0.4248, 0.8637], ["Ge", 0.4754, 0.4883, 0.8193], ["O", 0.8814, 0.9119, 0.2092], ["Si", 0.8759, 0.3336, 0.4611], ["O", 0.3319, 0.3581, 0.6872], ["O", 0.2648, 0.2476, 0.7758], ["O", 0.1367, 0.1301, 0.687], ["O", 0.1055, 0.1505, 0.434], ["O", 0.0439, 0.0314, 0.8016], ["O", 0.2328, 0.0048, 0.7556], ["Si", 0.132, 0.4881, 0.7697], ["O", 0.4523, 0.0464, 0.4899], ["O", 0.8533, 0.5964, 0.755], ["O", 0.1835, 0.9538, 0.2958], ["O", 0.1908, 0.7081, 0.4434], ["Si", 0.0605, 0.4939, 0.535], ["O", 0.5548, 0.8638, 0.3429], ["O", 0.3859, 0.3702, 0.3844], ["O", 0.2464, 0.6451, 0.7658], ["Si", 0.3288, 0.6158, 0.6395], ["O", 0.4075, 0.5008, 0.7664], ["Si", 0.1021, 0.7773, 0.4299], ["O", 0.9102, 0.7816, 0.2848], ["Si", 0.3319, 0.7196, 0.4268], ["O", 0.0676, 0.6222, 0.5606], ["O", 0.4464, 0.6954, 0.6001], ["O", 0.8047, 0.075, 0.5666], ["Si", 0.1596, 0.1265, 0.5559], ["Si", 0.2577, 0.6332, 0.3265], ["Ge", 0.2121, 0.4399, 0.873], ["O", 0.9756, 0.4719, 0.4865], ["Ge", 0.2715, 0.2819, 0.4307], ["O", 0.0964, 0.303, 0.9058], ["O", 0.6651, 0.7729, 0.2759], ["O", 0.1068, 0.5084, 0.3222], ["O", 0.5891, 0.1015, 0.3182], ["Ge", 0.9801, 0.9921, 0.6955], ["O", 0.7764, 0.6423, 0.6739], ["O", 0.7091, 0.5317, 0.2676], ["O", 0.9621, 0.8458, 0.7237], ["O", 0.87, 0.9958, 0.4879], ["O", 0.9702, 0.5236, 0.6493], ["Si", 0.7493, 0.9607, 0.5268], ["O", 0.4682, 0.566, 0.53], ["O", 0.2782, 0.0948, 0.8417], ["O", 0.1651, 0.9196, 0.4588], ["O", 0.0854, 0.1883, 0.5234], ["O", 0.7474, 0.3512, 0.7938], ["Ge", 0.8989, 0.2226, 0.5998], ["O", 0.4427, 0.8767, 0.4203], ["O", 0.9068, 0.1591, 0.8172], ["Ge", 0.5215, 0.3451, 0.4005], ["O", 0.606, 0.5947, 0.6038], ["O", 0.2333, 0.457, 0.6295], ["O", 0.7545, 0.0889, 0.2534], ["Ge", 0.0899, 0.666, 0.6199], ["O", 0.632, 0.961, 0.4944], ["O", 0.0072, 0.2117, 0.6381], ["O", 0.7295, 0.4526, 0.6165], ["O", 0.5098, 0.1726, 0.761], ["O", 0.1597, 0.3883, 0.7372], ["O", 0.0881, 0.8161, 0.6282], ["Si", 0.7414, 0.5994, 0.6206], ["O", 0.9476, 0.2428, 0.4556], ["O", 0.3991, 0.8959, 0.7215], ["Si", 0.9804, 0.8557, 0.6061], ["O", 0.3716, 0.9944, 0.9084], ["Ge", 0.8416, 0.8832, 0.2677], ["Si", 0.2248, 0.884, 0.3356], ["O", 0.551, 0.1637, 0.2265], ["O", 0.5531, 0.3956, 0.81], ["Si", 0.8393, 0.4488, 0.7521], ["Ge", 0.5233, 0.7875, 0.2881], ["O", 0.968, 0.3111, 0.2711], ["Si", 0.813, 0.4026, 0.649], ["O", 0.8185, 0.3778, 0.3185], ["O", 0.1093, 0.8104, 0.375], ["Ge", 0.383, 0.001, 0.7609], ["Ge", 0.5915, 0.0617, 0.2579], ["O", 0.4916, 0.8877, 0.2494], ["Si", 0.9653, 0.442, 0.2939], ["O", 0.7028, 0.7109, 0.7486], ["O", 0.4076, 0.6589, 0.6893], ["Ge", 0.8236, 0.5389, 0.4058], ["O", 0.244, 0.6955, 0.6388], ["Ge", 0.5011, 0.9701, 0.3668], ["O", 0.9145, 0.9183, 0.6408], ["Si", 0.3403, 0.5365, 0.4994], ["O", 0.9867, 0.4657, 0.7564], ["O", 0.5409, 0.1878, 0.8523], ["O", 0.9237, 0.0441, 0.295], ["O", 0.3619, 0.9957, 0.361], ["O", 0.7788, 0.9023, 0.8118], ["Ge", 0.6048, 0.077, 0.467], ["O", 0.292, 0.3968, 0.4715], ["O", 0.7884, 0.2605, 0.6283], ["Si", 0.203, 0.0935, 0.7932], ["O", 0.1229, 0.4345, 0.8228], ["O", 0.302, 0.6328, 0.3796], ["O", 0.8884, 0.0376, 0.7336], ["O", 0.6769, 0.8111, 0.5492], ["H", 0.8758, 0.9883, 0.1974], ["H", 0.0914, 0.8999, 0.2849], ["H", 0.6537, 0.5725, 0.2645], ["H", 0.4932, 0.1214, 0.1997], ["H", 0.0201, 0.2415, 0.8869], ["H", 0.3551, 0.6467, 0.9038], ["H", 0.2943, 0.9074, 0.9142], ["H", 0.9721, 0.2517, 0.8103]]}, "definitions": "The barrier for holes is the channel's valence edge less the insulator's, and that for electrons is the insulator's conduction edge less the channel's. By our own rule, the glass's valence edge passes over one filled level for every 20 anions, which in oxides usually puts it 0.2 to 0.7 eV under the highest, and with nitrogen can put it further. Its conduction edge passes over up to as many empty levels that are spread over fewer than ten atoms.", "run_times": ["r²SCAN and HSE06 on the channel in our DFT code, 2 runs (3 to 12 atoms): 10 to 58 s each on 16 vCPUs (AMD EPYC).", "melt, quench and vibrations of the glass with PET-MAD, 6 runs (114 atoms): 1,279 to 2,424 s each on 4 vCPUs (AMD EPYC, Intel Xeon).", "r²SCAN relaxation of the glass in our DFT code, 6 runs (114 atoms): 92 to 279 s each on 16 vCPUs (AMD EPYC, Intel Xeon).", "levels of the glass in our DFT code, once with HSE06 and twice with dielectric-dependent PBE0, 6 runs (114 atoms): 265 to 495 s each on 16 vCPUs (AMD EPYC, Intel Xeon).", "melt and quench of the film with PET-MAD, 16 runs (147 atoms): 1,094 to 2,030 s each on 4 vCPUs (AMD EPYC, Intel Xeon).", "relaxation of the sheet on the film with PET-MAD and D3, 16 runs (183 atoms): 310 to 762 s each on 4 vCPUs (AMD EPYC, Intel Xeon).", "r²SCAN+rVV10 relaxation of the stack in our DFT code, 16 runs (183 atoms): 74 to 275 s each on 16 vCPUs (AMD EPYC)."]}